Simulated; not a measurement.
{"formula": "Ag4Mn3Te8", "space_group": "R-3m", "property": "orbital make-up of the electronic states", "method": {"name": "r²SCAN+rVV10, with Löwdin's projections of the states", "program": "our DFT code", "known_error": "In our tests on 61 crystals, our DFT code and VASP agreed within 0.05 eV on a centre and 1 point on a share nine times in ten, but another choice of orbitals often changes a share by 10 to 60% of itself, and typically moves a centre by 0.1 eV, or by 0.3 for an early metal's d and 0.7 for a metal's p."}, "notes": ["Our DFT code projects the states on free atoms' orbitals, made orthogonal by Löwdin's method, and our own script averages over energy, so counts and shares are approximate.", "A shell's centre is the mean energy of the middle 80% of its filled states, over all its element's atoms, and its marks are the means around their 10% and 90% points. Its count includes its share of the bonds, so a formally empty shell has one too.", "Energies are from the Fermi level, and states are counted down to −12 eV, or −17 for Te 5s and Te 5p. A shell may have gaps between its marks, so its centre is a mean and needn't be a level. Weight in a distant band can pull a mark far out, and the centre too.", "Densities of states are of both spins, and are converged to about 5%, except beside narrow peaks and in dips. Those at the Fermi level are averaged over about 0.1 eV, so beside a steep edge they take in its tail.", "The rest of the states lies in shells that aren't named, such as most elements' outer s, or in no orbital, as between the atoms. Most metals' empty p shells aren't projected on, so their neighbours' counts and shares take in part of that weight.", "These states are calculated without spin–orbit coupling, which would split Te 5p.", "The remaining notes are on the crystal's structure and ground state.", "r²SCAN+rVV10 can give a metal moments that are too large, or that the real one lacks, and can choose the wrong order."], "values": {"filled_shells": {"Ag 4d": {"electrons_per_atom": 9.8, "centre_eV": -4.59, "lower_mark_eV": -5.6, "upper_mark_eV": -3.2}, "Mn 3d": {"electrons_per_atom": 5.4, "centre_eV": -3.5, "lower_mark_eV": -4.6, "upper_mark_eV": -1.8}, "Te 5s": {"electrons_per_atom": 1.9, "centre_eV": -11.41, "lower_mark_eV": -12.2, "upper_mark_eV": -8.1}, "Te 5p": {"electrons_per_atom": 4.6, "centre_eV": -2.92, "lower_mark_eV": -5.4, "upper_mark_eV": -0.7}}, "states_at_the_fermi_level_per_eV_per_atom": 0.52, "mean_states_per_eV_per_atom_in_ranges_from_the_fermi_level": {"−1.5 to 0 eV": 0.48, "−0.3 to 0 eV": 0.51, "0 to 0.3 eV": 0.47, "0 to 1.5 eV": 0.37}, "shares_at_the_fermi_level_percent": {"Te 5p": 75, "Mn 3d": 11, "Ag 4d": 7, "Te 5s": 1, "the rest": 5}, "states_at_the_fermi_level_per_eV_per_atom_of_its_element": {"Ag 4d": 0.14, "Mn 3d": 0.29, "Te 5s": 0.013, "Te 5p": 0.73}}, "structure": {"cell": {"a": 8.108, "c": 20.969}, "sites": [["Ag", "3a", 0, 0, 0], ["Ag", "3b", 0, 0, 0.5], ["Ag", "6c", 0, 0, 0.3648], ["Mn", "9d", 0.5, 0, 0.5], ["Te", "6c", 0, 0, 0.2371], ["Te", "18h", 0.1545, 0.8455, 0.0902]], "relaxed_in": "r²SCAN+rVV10", "starting_structure": "a calculated one from the Alexandria database"}, "ground_state": {"method": "r²SCAN+rVV10", "program": "our DFT code", "energy_above_hull_meV_per_atom": 45, "magnetic_order": "ferromagnetic"}, "notes_on_the_results": {"notes": ["Within 1.5 eV of the Fermi level the density of states, per eV and atom and averaged over about 0.1 eV, is highest (0.67) at the lower end of that range. Within 1.5 eV of the Fermi level it is lowest (0.24) at +1.10 eV."]}, "run_times": {"this_property": ["Our DFT code, r²SCAN+rVV10 single point with density of states (15 atoms, 6×6×6 k-mesh, 10×10×10 k-mesh for the density of states, spin-polarised): 3.4 min on 16 vCPUs (Intel Xeon)."]}}